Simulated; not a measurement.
{"formula": "CaGa2O4", "space_group": "Pna2_1", "property": "point defect", "of": {"defect": "interstitial H"}, "method": {"name": "r²SCAN supercell at one k-point, searched from several starting structures in PBEsol, corrected for its size, and set against HSE06's band edges", "program": "VASP 6.6.1, with our DFT code for the band edges and the permittivity, and pydefect 0.10.1 for the correction", "known_error": "Hydrogen's levels were 0.07 eV from measured ones on average in eight semiconductors, though in wide gaps it came out deep where a shallow state is also seen; formation energies were 0.5 eV off for Schottky and Frenkel pairs, nearly all in halides, and a like calculation of neutral oxygen vacancies was 0.8 eV off."}, "notes": ["Charges from +1 to −1 were calculated, in a supercell of 112 atoms whose images lie 12.0 Å apart. There, at one mean-value k-point, away from Γ, VASP relaxed eleven defect structures with PBEsol, and then, with r²SCAN, the best at each charge that the defect held. A relaxation stops, often at its first step in the second functional, once it is predicted to gain under 4 meV more in the first or 8 meV in the second, and that gain is counted. One that runs out of steps may have up to 50 meV left. The size correction (after Kumagai and Oba) uses a static permittivity of 10.7 to 12.6 by axis.", "Only its likeliest places were calculated, so a lower one may have been missed. Only the nearest neighbours are listed, so longer bonds may be left out. HSE06 often makes so wide a gap too narrow, by a few tenths of an eV or, in the widest, by over 2 eV, so levels may lie further from one edge or both than is given, and one just inside the true gap may be missed. The edges' error also passes into the formation energies of charged states, and of those with a shallow or localised carrier.", "The remaining notes are on the crystal's structure and ground state.", "The gap in r²SCAN is typically 20 to 30% too narrow, by our tests."], "structure": {"cell": {"a": 10.329, "b": 7.727, "c": 9.133}, "sites": [["Ca", "4a", 0.1144, 0.0027, 0], ["Ca", "4a", 0.1796, 0.4933, 0.0482], ["Ga", "4a", 0.094, 0.6853, 0.6717], ["Ga", "4a", 0.1166, 0.2838, 0.6729], ["Ga", "4a", 0.129, 0.6917, 0.3448], ["Ga", "4a", 0.1517, 0.2399, 0.3458], ["O", "4a", 0.0314, 0.4764, 0.6081], ["O", "4a", 0.0423, 0.2404, 0.8529], ["O", "4a", 0.047, 0.1729, 0.1944], ["O", "4a", 0.0921, 0.1338, 0.5157], ["O", "4a", 0.1798, 0.6578, 0.8443], ["O", "4a", 0.1974, 0.4706, 0.3193], ["O", "4a", 0.2058, 0.7455, 0.5223], ["O", "4a", 0.2037, 0.7946, 0.1789]], "relaxed_in": "r²SCAN", "starting_structure": "a measured one from the Crystallography Open Database"}, "values": {"host_band_gap_eV": 4.87, "stable_charges": [1, -1], "transition_levels": [{"charges": "+1/-1", "above_valence_band_eV": 4.17, "below_conduction_band_eV": 0.7}], "formation_energy_with_fermi_level_at_valence_band_top_eV": {"+1": -2.32, "-1": 6.03}, "formation_energy_with_fermi_level_in_mid_gap_eV": 0.11, "growth_for_these_energies": {"favours_the_defect": "most", "chemical_potentials_from_elements_at_0_K_eV": {"H": -0.71}, "in_equilibrium_with": ["H₂ gas at 1000 K and 1 bar"]}}, "ground_state": {"method": "r²SCAN", "program": "our DFT code", "energy_above_hull_meV_per_atom": 0, "magnetic_order": "none"}, "notes_on_the_results": {"notes": ["Aligned by the mean electrostatic potential, HSE06's valence-band top lies 0.78 eV below r²SCAN's, and its conduction-band bottom 0.34 eV above r²SCAN's, whose gap is 3.75 eV with the supercell's settings. Unless it is said below, a deep level stays put while those edges move, so its depth changes by that edge's shift.", "The level (+1/−1) takes more than one electron at once (negative U), and there the charge 0 lies 0.66 eV higher by a hydrogen-like estimate.", "At a charge of +1, it has 1 O at 1.09 Å. At a charge of −1, it has 1 Ga at 1.67 Å.", "H₂ is taken as no richer than at 1000 K and 1 bar, and all else is at 0 K. Steam and hydrogen's other gaseous compounds are counted only as solids at 0 K, so in a crystal that hydrogen reduces easily the true formation energy is higher. With the Fermi level less than 2.32 eV above the valence-band top its energy is below zero, so it would form until it had pushed the Fermi level back."]}, "run_times": {"this_property": ["Our DFT code, r²SCAN single point (56 atoms, 3×3×3 k-mesh): 32 s on 4 vCPUs (AMD EPYC 9R05).", "Our DFT code, HSE06 single point (56 atoms, 8 k-points): 94 s on 32 vCPUs (AMD EPYC).", "Our DFT code, r²SCAN single point with band energies (56 atoms, 36 k-points, bands at 4 k-points): 30 s on 16 vCPUs (Intel Xeon).", "Our DFT code, r²SCAN DFPT Γ-point phonons, permittivity and Born charges with their ground state (56 atoms, 3×3×3 k-mesh, further k-points of its own for the field's response): 15 min on 16 vCPUs (Intel Xeon).", "pydefect, finite-size charge corrections, 11 runs: 2 to 3 s each on 4 vCPUs, summing to 28 s.", "Its runs, timed or not, include those on the perfect crystal, and any on an element, but not those behind its hull of competing phases."]}}